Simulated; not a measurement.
{"molecule": "Hf(SiH3)(NMe2)3", "what": "The cross section and rate for the ionisation of tris(dimethylamido)(silyl)hafnium by electrons, with its polarisability, in the gas", "formula": "C6H21HfN3Si", "ligands": {"SiH3": "silyl", "NMe2": "dimethylamido"}, "about": "Each species is calculated as one molecule in vacuum, in its lowest form found. Molecules are chosen to fill series, and some have never been made.", "series": ["The ions of M(SiH3)(NMe2)3, in the gas", "The ions of Hf(NMe2)3X, in the gas", "The ions of Hf(SiH3)X3, in the gas", "The ions of Hf(SiH3)₄₋ₙ(NMe2)ₙ, in the gas"], "method": {"structure": "The lowest form found of the neutral, a singlet, from starts that the learned potential OrbMol-v2 proposed. It was relaxed in ωB97X-D3(BJ), in PySCF.", "cross_section": "The binary-encounter-Bethe (BEB) model of Kim and Rudd (Phys. Rev. A 50, 3954), a formula with no fitted constant, on the binding and kinetic energies of Hartree–Fock orbitals from PySCF 2.15.1. Those are in def2-TZVP. The level with the largest share (97%) of the orbital that ωB97X-D3(BJ)'s ion lacks is moved to ωB97M-V's vertical ionisation energy, as is any that lies above that, and the others keep Hartree–Fock's energies, which are often too deep. The rates depend strongly on those levels, so they're rougher than the peak. It's the total over all the ions that a collision gives, but leaves out excitation followed by autoionisation. Orbitals of like energies are listed together. Atoms beyond Ne have that basis uncontracted, and SBKJC core potentials, after Huo and Kim (Chem. Phys. Lett. 319, 576). Ionisation from those cores is left out.", "on_G₀W₀'s_levels": "The same sum, on ωB97X-D3(BJ)'s orbitals in that basis, with their binding energies from PySCF's G₀W₀ (density-fitted, by analytic continuation), and with no level moved. Each estimates a band of the photoelectron spectrum, without spin–orbit coupling, though beyond about 20 eV a real band often breaks up into satellites. Levels that DFT puts deeper than 40 eV only keep DFT's energies, and are marked so. A level's make-up is Löwdin's, in the free atoms' orbitals.", "dipole_and_polarisability": "ωB97M-V without its VV10 term, in PySCF, with all electrons in x2c-TZVPPall and diffuse functions. The polarisability is the electronic part alone, from the dipole in small static fields."}, "checks_against_measurements": ["On 1 measured peak cross section of a transition metal's compound, BEB on Hartree–Fock's levels is off by 0.30 Å² (2.0%), but that is too few to judge. BEB on G₀W₀'s levels is off by 9.7%.", "The rates, and the cross sections away from the peak, aren't checked.", "On 23 measured first photoelectron bands of transition metals' compounds (mostly closed shells), G₀W₀ is off by a mean of 0.25 eV (2.6%) and at most 0.7 eV, which passes the limit of 5% that was set beforehand. Their deeper levels aren't checked.", "On 16 measured polarisabilities (of hydrides, halides, three metallocenes and OsO4), ωB97M-V is off by a mean of 0.31 Å³ (3.6%), which passes the limit of 6% that was set beforehand, as do its trends. It had no case like this one, so this counts as unchecked."], "vertical_ionisation_energy_eV": {"ωB97M-V": 8.22, "PBE0-D3(BJ)": 7.68, "r²SCAN-D4": 7.33, "B2GP-PLYP-D3(BJ)": 8.19}, "Hartree–Fock_orbitals_[binding_eV,kinetic_eV,electrons]": [[9.0, 16.9, 2, "moved to the ionisation energy"], [9.6, 38.8, 6], [12.0, 14.8, 4], [12.6, 40.9, 6], [14.1, 33.4, 6], [14.8, 27.5, 6], [16.4, 33.5, 6], [17.0, 27.6, 10], [17.7, 26.4, 2], [18.4, 10.1, 2], [22.5, 39.8, 6], [26.0, 36.7, 6], [32.0, 47.2, 6], [44.4, 42.8, 6], [80.9, 33.1, 2], [306.3, 436.0, 12], [422.6, 601.9, 6]], "BEB_cross_section_Å²": {"10 eV": 0.706, "12 eV": 2.08, "15 eV": 5.23, "20 eV": 11.9, "30 eV": 22.0, "50 eV": 29.9, "70 eV": 31.5, "100 eV": 30.5, "200 eV": 24.1, "500 eV": 14.0, "1000 eV": 8.49}, "its_peak": {"eV": 72, "Å²": 31.5}, "BEB_rate_coefficient_for_Maxwellian_electrons_m³_per_s": {"kT = 2 eV": {"value": 1.1e-15, "with_the_methods'_highest_and_lowest_ionisation_energies": [1.1e-15, 1.6e-15]}, "kT = 3 eV": {"value": 7.8e-15, "with_the_methods'_highest_and_lowest_ionisation_energies": [7.8e-15, 9.5e-15]}, "kT = 5 eV": {"value": 4.6e-14, "with_the_methods'_highest_and_lowest_ionisation_energies": [4.6e-14, 5.1e-14]}, "kT = 10 eV": {"value": 2.2e-13, "with_the_methods'_highest_and_lowest_ionisation_energies": [2.2e-13, 2.4e-13]}}, "on_G₀W₀'s_levels": {"G₀W₀_levels_[binding_eV,kinetic_eV,electrons,make-up]": [[8.3, 23.1, 2, "46% Si 3p, 23% N 2p"], [8.5, 33.8, 2, "47% N 2p"], [8.6, 39.8, 4, "62% N 2p"], [11.2, 15.9, 4, "56% H 1s, 37% Si 3p"], [11.4, 41.7, 6, "42% N 2p"], [13.2, 33.7, 6, "52% C 2p, 34% H 1s"], [14.0, 28.1, 6, "59% C 2p, 37% H 1s"], [15.2, 33.9, 6, "49% C 2p, 27% N 2p"], [15.5, 26.5, 2, "52% C 2p, 25% H 1s"], [15.6, 28.7, 8, "50% C 2p, 24% H 1s"], [16.2, 26.4, 2, "42% C 2p, 24% H 1s"], [16.5, 9.9, 2, "47% Si 3s, 41% H 1s"], [20.0, 40.9, 6, "32% H 1s, 22% C 2s"], [23.0, 37.9, 6, "47% C 2s, 31% H 1s"], [27.2, 47.8, 6, "41% N 2s, 27% C 2s"], [39.2, 43.3, 2, "98% Hf 5p"], [40.3, 42.5, 4, "95% Hf 5p", "DFT's"], [72.3, 33.5, 2, "96% Hf 5s", "DFT's"], [280.3, 435.5, 12, "99% C 1s", "DFT's"], [391.6, 601.4, 6, "100% N 1s", "DFT's"]], "BEB_cross_section_Å²": {"10 eV": 1.17, "12 eV": 3.04, "15 eV": 7.06, "20 eV": 15.2, "30 eV": 26.4, "50 eV": 34.8, "70 eV": 36.2, "100 eV": 34.7, "200 eV": 27.0, "500 eV": 15.6, "1000 eV": 9.42}, "its_peak": {"eV": 69, "Å²": 36.2}, "BEB_rate_coefficient_for_Maxwellian_electrons_m³_per_s": {"kT = 2 eV": 1.6e-15, "kT = 3 eV": 1.1e-14, "kT = 5 eV": 5.9e-14, "kT = 10 eV": 2.8e-13}, "agreement": "Its first level, at 8.32 eV, is 1% above ωB97M-V's vertical ionisation energy. Its peak is 15% above that on Hartree–Fock's levels, and its rate at kT = 3 eV is 35% above theirs."}, "in_ωB97M-V": {"dipole_moment_D": 3.82, "mean_polarisability_Å³": 27.2}, "atoms_in_ωB97X-D3(BJ)_Å": "Hf 0.000 0.000 0.000; Si -1.759 -0.034 2.096; H -1.933 1.294 2.774; H -3.152 -0.446 1.720; H -1.377 -0.972 3.204; C 2.149 -1.045 1.598; N 1.845 0.144 0.819; C 2.907 1.125 0.822; H 3.028 -1.592 1.204; H 2.339 -0.808 2.662; H 1.293 -1.749 1.584; H 2.622 1.999 0.216; H 3.135 1.479 1.846; H 3.843 0.714 0.398; C 0.506 -2.927 -1.250; N -0.280 -1.743 -0.989; C -1.614 -1.790 -1.566; H 1.503 -2.832 -0.792; H 0.027 -3.836 -0.838; H 0.650 -3.091 -2.335; H -2.207 -2.638 -1.174; H -2.180 -0.871 -1.314; H -1.591 -1.868 -2.671; C -1.009 1.847 -2.442; N -0.491 1.618 -1.112; C -0.259 2.840 -0.359; H -0.314 2.454 -3.053; H -1.162 0.889 -2.963; H -1.980 2.380 -2.416; H 0.113 2.605 0.659; H -1.187 3.426 -0.223; H 0.494 3.493 -0.840", "run_times": ["ωB97X-D3(BJ) relaxations of a neutral species, with its vibrations, and its single points in four functionals and with spin–orbit coupling, and its ions at that structure, its Hartree–Fock orbitals and its dipole in small fields, in PySCF (32 atoms): 3,022 s on 16 vCPUs (AMD EPYC).", "ωB97X-D3(BJ) single points of a neutral and its cation, with the neutral's Hartree–Fock orbitals and G0W0 levels, in PySCF (32 atoms): 390 s on 16 vCPUs (Intel Xeon)."]}